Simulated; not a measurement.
{"formula": "Sr2YSbO6", "space_group": "R-3", "property": "effective masses", "method": {"name": "r²SCAN without spin–orbit coupling or phonons, as the bare bands' conductivity masses, averaged over each edge's carriers at 300 K", "program": "The DFT code and BoltzTraP2 26.3.1", "known_error": "We have no test on bands as narrow as its holes', whose masses depend strongly on the functional, and whose real carriers often hop as small polarons, while in our tests the electrons' masses of 12 semiconductors were 8% off HSE06's."}, "notes": ["A carrier's mass is the harmonic mean over directions.", "The distance to the next band is the least at one k-point, among the states within 0.1 eV of the edge.", "Coordinates of k are in the reciprocal axes of the conventional cell.", "The remaining notes are on the crystal's structure and ground state.", "The gap in r²SCAN is typically 20 to 30% too narrow, by our tests."], "caution": "The crystal's structure or ground state is in some doubt; see the notes after the results.", "structure": {"cell": {"a": 5.874, "c": 14.157}, "sites": [["Sr", "6c", 0, 0, 0.254], ["Y", "3a", 0, 0, 0], ["Sb", "3b", 0, 0, 0.5], ["O", "18f", 0.0233, 0.4427, 0.2471]], "relaxed_in": "r²SCAN", "starting_structure": "a calculated one from the Alexandria database"}, "values": {"electron_mass_mₑ": 0.44, "electron_masses_by_direction_mₑ": {"in the ab plane": 0.45, "along c": 0.42}, "electron_density_of_states_mass_mₑ": 0.43, "effective_density_of_conduction_states_at_300_K_per_cm3": 7.1e+18, "conduction_bottom_at": "Γ", "distance_to_the_next_conduction_band_eV": 1.45, "hole_mass_mₑ": 3.2, "hole_masses_by_direction_mₑ": {"in the ab plane": 3.1, "along c": 3.6}, "hole_density_of_states_mass_mₑ": 8.7, "effective_density_of_valence_states_at_300_K_per_cm3": 6.5e+20, "valence_top_at": "zone-boundary point k = (0, 0.5, 1)", "distance_to_the_next_valence_band_eV": 0.12}, "ground_state": {"method": "r²SCAN", "program": "dft", "energy_above_hull_meV_per_atom": 7, "magnetic_order": "none"}, "notes_on_the_results": {"notes": ["The remaining notes are on the crystal's structure and ground state.", "The crystal lies 7 meV per atom above another structure of this formula, one from the Materials Project in space group P2_1/c."]}, "run_times": {"this_property": ["r²SCAN single point with band energies, 2 runs (10 atoms, 4×4×4 k-mesh): 7 s (bands at 28 k-points) and 10 s (bands at 60 k-points) on 4 vCPUs (AMD EPYC).", "r²SCAN single point with band energies, 4 runs (10 atoms, 4×4×4 k-mesh): from 7 s (bands at 320 k-points) to 10 s (bands at 297 k-points) on 16 vCPUs (AMD EPYC), summing to 34 s.", "BoltzTraP2, band interpolation and Boltzmann transport (10 atoms, 5 bands, 621 irreducible k-points): 32 s on 4 vCPUs (AMD EPYC).", "Together these used 12 vCPU-minutes."]}}